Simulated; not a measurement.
{"formula": "PrPd2O4", "space_group": "I4_1/a", "property": "magnetic ground state among collinear orders", "method": {"name": "r²SCAN", "program": "our DFT code", "known_error": "On oxides and halides that come out as metals without a U in our tests, it told rightly whether a magnet has a net moment or is an antiferromagnet in 25 of 44, and gave moments to 32 of 38 that have no magnetic order. Its competing phases and elements may have used one too. Put on one zero, their energies agreed within 0.13 meV per atom in nine of ten, but about one magnetic run in fifty ended in another state."}, "notes": ["The moments are spins alone, and a site's is that within a sphere whose radius is about 0.4 of its atom's shortest bond.", "Pr is calculated as trivalent, with its 4f electrons held in the core, so their moment and levels are left out. Its PAW file is pslibrary's, regenerated with an added f projector that was set by agreement with VASP.", "Without a U, r²SCAN can turn an insulating oxide or halide with moments into a metal.", "r²SCAN can give a metal moments that are too large, or that the real one lacks, and can choose the wrong order."], "caution": "Some of these results are doubtful; see the notes after them.", "values": {"magnetic_order_without_4f_moments": "ferromagnetic", "kind_of_order_is_decided_in_this_method": false, "net_moment_without_4f_moments_μB_per_formula_unit": 0.31, "magnetisation_without_4f_moments_T": 0.041, "site_moments_without_4f_moments_μB": {"Pd": 0.08}, "spin_polarisation_at_fermi_level_percent_without_4f_moments": -31, "list_of_orders": [{"order": "parallel spins (0.2 μB on Pd)", "energy_meV_per_magnetic_atom": -11.4}, {"order": "parallel spins", "energy_meV_per_magnetic_atom": -1.7}, {"order": "no moments", "energy_meV_per_magnetic_atom": 0}]}, "structure": {"origin_choice": 2, "cell": {"a": 5.904, "c": 10.231}, "sites": [["Pr", "4a", 0, 0.25, 0.125], ["Pd", "8d", 0, 0, 0.5], ["O", "16f", 0.1487, 0.0466, 0.3248]], "relaxed_in": "r²SCAN", "starting_structure": "a calculated one from the Materials Project"}, "ground_state": {"method": "r²SCAN", "program": "our DFT code", "energy_above_hull_meV_per_atom": 0}, "notes_on_the_results": {"notes": ["By their coarse meshes of k-points, the list's energies can be several meV off.", "The polarisation is averaged over about 0.1 eV, and is negative since it favours the minority spin.", "The magnetic order is undecided, since the runs disagree on how the lowest states rank. One of them has a net moment of 0.7 μB per formula unit, and the values are for another.", "This is the lowest state found from eight collinear starts. The list's distances and energies, per Pd, are from rougher runs with fewer k-points, on the structure relaxed from parallel spins. With the full k-points, and relaxed only where that promised a gain, the best other state lies 1.3 meV per Pd higher."]}}